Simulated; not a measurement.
{"material": "Pd₅In₃ on ZnO(000-1)", "family": "contacts to zinc oxide and gallium oxide", "design": {"semiconductor": "ZnO", "face": "(000-1)", "contact": "Pd5In3"}, "name": "Pd₅In₃ on ZnO(000-1)", "semiconductor": "ZnO", "semiconductor_face": "(000-1)", "contact": "Pd5In3", "contact_structure": "relaxed from COD 1539292", "contact_space_group": "Pbam", "spin": "none, so any magnetic order is left out", "terminating_element": null, "segregated_element": null, "method": "Periodic cells of alternating semiconductor and contact, each with two interfaces and its own orientation of the contact, which takes the strain. The learned potential PET-MAD chose each cell's endings and arrangement. Our DFT code then relaxed all but the semiconductor's middle in r²SCAN (PAW, 480 eV). A barrier joins r²SCAN's Fermi level to the bulk's HSE06 band edges through the electrostatic potential in that middle, with spin–orbit coupling in the valence edge. It is the named face's, and the interface energy is the mean of that face's and the opposite one's. The interface energy is against the bulk semiconductor and the strained contact, whose strain energy is the learned potential's, at the chemical potentials given, which are in the middle of any range that is left free, and against the pure element for any added atoms. That with no reservoir has each cell at the potentials that favour it least, of those that the two crystals allow. A relaxation has settled once its forces are under 0.12 eV/Å and the next step promises under 0.03 eV, or once they are under 0.35 eV/Å and two steps have gained under 0.03 eV.", "check_against_measurements": {"summary": "This method failed its comparison with measurements on such contacts. Against published electron barriers of 28 contacts on ZnO and β-Ga₂O₃, it was 0.57 eV off (root mean square), and 0.28 eV too low on average. The difference between two contacts was 0.75 eV off, which is worse than the 0.25 eV of predicting none, as it makes barriers vary with the metal far more than measured ones do. Compounds and interface energies are unchecked. That comparison came before the search was made to favour stoichiometric faces, and a rerun of most of its cases was still worse than predicting none. The calculated gaps of ZnO and β-Ga₂O₃ are only 2.50 and 4.19 eV, against a measured 3.35 (as quoted in Allen's thesis, University of Canterbury, 2008) and 4.88 (as quoted by Mock et al., Physical Review B 96, 245205, 2017), so hole barriers are probably too low. So these values are this method's, and aren't known to be a real contact's.", "properties": {}}, "notes": ["with one cell, the barrier is that of the arrangement found, and another search could give a different one", "on this polar face the barrier is rough, as the potential's slope in the semiconductor's middle is followed in a straight line to the face", "every interface is clean and at 0 K; the search lets the outer 3 to 4 Å of each crystal mix, which for a reactive metal can take up most or all of the contact, as that may be only 11 Å thick", "the search is short and can miss the lowest arrangement, and the barriers have no image lowering or band bending", "the k-mesh is shifted to leave out the zone's centre, so states at a band's very edge aren't sampled; a negative barrier means that the Fermi level lies in the band, and its size is rough", "VASP supplied the band edges' small steps from the k-mesh to the true extrema, and the spin–orbit shift", "in choosing the cells, any more or less O than a stoichiometric face has was priced at whichever end of the semiconductor's range of chemical potentials favours it least", "the search could add or remove outer atoms, so the element that meets the contact needn't be the one that usually ends this face"], "caution": "Some of these results are doubtful; see the notes after them.", "electron_barrier_eV": 0.29, "hole_barrier_eV": 2.21, "hse06_band_gap_eV": 2.5, "interface_energy_J_per_m2": 1.26, "interface_energy_with_no_reservoir_J_per_m2": 1.36, "values_are": "means over the cells", "cells_without_a_result": 0, "barrier_standard_error_eV": 0.27, "barrier_standard_error_is": "from the 0.27 eV by which such a contact's cells usually scatter", "chemical_potentials_against_the_elements_eV": {"Zn": -1.64, "O": -1.64, "Pd": -0.47, "In": -0.78}, "cells": [{"contact_face": "(010)", "contact_strains_percent": [1.7, -0.9], "area_angstrom2": 72.7, "formula": "In33O72Pd57Zn72", "electron_barrier_eV": 0.29, "hole_barrier_eV": 2.21, "interface_energy_J_per_m2": 1.26, "rough_electron_barrier_at_the_opposite_face_eV": 0.25, "k_mesh": [6, 2, 1], "largest_force_eV_per_angstrom": 0.065, "relaxation_settled": true, "thickest_mixed_layer_angstrom": 0.0, "contact_atoms": 90, "contact_atoms_over_3.6_angstrom_from_the_semiconductors": 70, "structure_from_the_learned_potential": {"lattice_angstrom": [[4.858, 2.805, 0.0], [-6.478, 11.219, 0.0], [3.589, -4.889, 44.724]], "species": ["Pd", "Pd", "In", "In", "In", "Pd", "Pd", "Pd", "Pd", "In", "In", "In", "Pd", "Pd", "Pd", "Pd", "Pd", "Pd", "Zn", "Zn", "Zn", "Zn", "Zn", "Zn", "Zn", "Zn", "O", "O", "O", "O", "O", "O", "O", "O", "Zn", "Zn", "Zn", "Zn", "Zn", "Zn", "Zn", "Zn", "O", "O", "O", "O", "O", "O", "O", "O", "Zn", "Zn", "Zn", "Zn", "Zn", "Zn", "Zn", "Zn", "O", "O", "O", "O", "O", "O", "O", "O", "Zn", "Zn", "Zn", "Zn", "Zn", "Zn", "Zn", "Zn", "O", "O", "O", "O", "O", "O", "O", "O", "Zn", "Zn", "Zn", "Zn", "Zn", "Zn", "Zn", "Zn", "O", "O", "O", "O", "O", "O", "O", "O", "Zn", "Zn", "Zn", "Zn", "Zn", "Zn", "Zn", "Zn", "O", "O", "O", "O", "O", "O", "O", "O", "Zn", "Zn", "Zn", "Zn", "Zn", "Zn", "Zn", "Zn", "O", "O", "O", "O", "O", "O", "O", "O", "Zn", "Zn", "Zn", "Zn", "Zn", "Zn", "Zn", "Zn", "O", "O", "O", "O", "O", "O", "O", "O", "Zn", "Zn", "Zn", "Zn", "Zn", "Zn", "Zn", "Zn", "O", "O", "O", "O", "O", "O", "O", "O", "In", "In", "In", "Pd", "Pd", "Pd", "Pd", "Pd", "Pd", "In", "In", "In", "Pd", "Pd", "Pd", "Pd", "Pd", "Pd", "In", "In", "In", "Pd", "Pd", "Pd", "In", "In", "In", "Pd", "Pd", "Pd", "Pd", "Pd", "Pd", "In", "In", "In", "Pd", "Pd", "Pd", "Pd", "Pd", "Pd", "In", "In", "In", "Pd", "Pd", "Pd", "In", "In", "In", "Pd", "Pd", "Pd", "Pd", "Pd", "Pd", "In", "In", "In", "Pd", "Pd", "Pd", "Pd", "Pd", "Pd", "In", "In", "In", "Pd", "Pd", "Pd"], "cartesian_positions_angstrom": [[0.186, 1.433, -15.445], [-1.994, 5.203, -15.447], [-1.73, 10.319, -15.415], [0.439, 6.605, -15.438], [2.618, 2.842, -15.437], [-4.15, 8.92, -15.394], [0.651, 4.212, -14.177], [-3.672, 11.724, -14.065], [-1.481, 7.945, -14.043], [3.144, 5.658, -13.767], [-1.149, 13.139, -13.668], [1.007, 9.414, -13.659], [-1.303, 10.566, -12.805], [0.876, 6.828, -12.817], [3.028, 3.108, -12.813], [-1.501, 5.4, -12.764], [0.591, 1.758, -12.749], [-3.656, 9.212, -12.746], [-1.588, 8.441, -11.008], [-3.219, 11.255, -10.966], [-0.022, 0.057, -10.774], [-1.569, 2.818, -10.812], [-3.213, 5.588, -10.758], [0.014, 5.629, -10.658], [1.631, 2.82, -10.629], [-0.017, 11.222, -10.628], [-3.201, 9.375, -10.158], [-1.632, 6.624, -10.144], [-4.817, 12.119, -10.132], [0.009, 9.313, -10.142], [-1.657, 12.207, -10.136], [0.002, 3.758, -10.079], [1.672, 6.52, -10.07], [3.236, 3.795, -10.039], [-3.22, 9.364, -8.157], [-1.629, 6.58, -8.14], [-0.007, 9.339, -8.144], [-4.843, 12.136, -8.128], [-1.637, 12.166, -8.139], [1.633, 6.552, -8.077], [-0.005, 3.747, -8.076], [3.246, 3.754, -8.052], [-4.853, 8.423, -7.565], [1.619, 2.793, -7.515], [-0.012, 5.632, -7.521], [-3.234, 5.628, -7.522], [-6.465, 11.221, -7.507], [-3.23, 11.216, -7.513], [-1.621, 8.432, -7.512], [3.243, 5.622, -7.469], [0.002, 11.222, -5.56], [-3.234, 11.216, -5.524], [1.617, 8.429, -5.528], [-1.622, 8.424, -5.523], [3.239, 5.616, -5.486], [-0.006, 5.622, -5.525], [0.009, -0.006, -5.517], [1.62, 2.799, -5.52], [-1.613, 12.149, -4.917], [1.625, 0.934, -4.911], [-0.002, 9.361, -4.919], [-3.246, 9.348, -4.916], [1.614, 6.558, -4.914], [-1.622, 6.554, -4.913], [3.243, 3.737, -4.913], [0.009, 3.751, -4.913], [-1.619, 12.154, -2.929], [1.619, 0.935, -2.929], [0.0, 9.35, -2.929], [-3.239, 9.35, -2.929], [1.619, 6.545, -2.929], [-1.619, 6.545, -2.929], [3.239, 3.74, -2.929], [0.0, 3.74, -2.929], [0.0, 11.219, -2.296], [-3.239, 11.219, -2.296], [1.619, 8.415, -2.296], [-1.619, 8.415, -2.296], [3.239, 5.61, -2.296], [0.0, 5.61, -2.296], [0.0, 0.0, -2.296], [1.619, 2.805, -2.296], [0.0, 11.219, -0.316], [-3.239, 11.219, -0.316], [1.619, 8.415, -0.316], [-1.619, 8.415, -0.316], [3.239, 5.61, -0.316], [0.0, 5.61, -0.316], [0.0, 0.0, -0.316], [1.619, 2.805, -0.316], [-1.619, 12.154, 0.316], [1.619, 0.935, 0.316], [0.0, 9.35, 0.316], [-3.239, 9.35, 0.316], [1.619, 6.545, 0.316], [-1.619, 6.545, 0.316], [3.239, 3.74, 0.316], [0.0, 3.74, 0.316], [-1.619, 12.154, 2.296], [1.619, 0.935, 2.296], [0.0, 9.35, 2.296], [-3.239, 9.35, 2.296], [1.619, 6.545, 2.296], [-1.619, 6.545, 2.296], [3.239, 3.74, 2.296], [0.0, 3.74, 2.296], [0.0, 11.219, 2.929], [-3.239, 11.219, 2.929], [1.619, 8.415, 2.929], [-1.619, 8.415, 2.929], [3.239, 5.61, 2.929], [0.0, 5.61, 2.929], [0.0, 0.0, 2.929], [1.619, 2.805, 2.929], [-0.009, 11.222, 4.897], [-3.245, 11.228, 4.906], [1.619, 8.401, 4.897], [-1.616, 8.413, 4.91], [3.242, 5.606, 4.915], [0.007, 5.595, 4.906], [0.001, 0.0, 4.915], [1.613, 2.798, 4.913], [-1.622, 12.151, 5.541], [1.62, 0.933, 5.558], [0.01, 9.353, 5.518], [-3.244, 9.351, 5.512], [1.617, 6.54, 5.541], [-1.619, 6.535, 5.511], [3.233, 3.734, 5.534], [0.0, 3.737, 5.558], [-3.268, 9.35, 7.476], [-1.629, 6.509, 7.475], [0.052, 9.373, 7.486], [-1.621, 12.142, 7.519], [1.614, 6.539, 7.519], [-4.856, 12.147, 7.546], [0.0, 3.735, 7.546], [3.22, 3.723, 7.513], [-1.604, 8.417, 8.001], [-1.628, 14.013, 8.125], [3.23, 5.599, 8.127], [1.608, 2.793, 8.184], [-0.016, 5.623, 8.166], [-3.23, 11.19, 8.168], [-4.856, 8.416, 8.171], [-3.231, 5.601, 8.171], [-1.52, 8.46, 9.907], [4.78, 2.803, 10.102], [3.207, 5.529, 10.104], [-0.033, 5.725, 10.134], [-3.147, 11.119, 10.137], [1.64, 2.807, 10.18], [-4.87, 8.445, 10.171], [-3.209, 5.571, 10.172], [3.226, 3.723, 10.767], [-4.837, 12.079, 10.671], [-0.047, 3.784, 10.672], [0.021, 9.353, 10.689], [1.635, 6.517, 10.754], [-1.627, 12.169, 10.754], [-3.157, 9.223, 10.785], [-1.679, 6.664, 10.785], [-2.522, 7.89, 12.489], [-4.642, 11.677, 12.737], [-0.3, 4.165, 12.736], [-2.16, 12.92, 12.816], [2.017, 5.694, 12.819], [-0.087, 9.293, 12.865], [-0.68, 6.512, 13.987], [-2.798, 10.18, 13.986], [1.506, 2.739, 14.055], [3.832, 4.08, 14.124], [-0.425, 11.56, 14.256], [1.704, 7.874, 14.26], [-3.05, 7.587, 15.309], [-0.931, 3.806, 15.365], [-5.265, 11.311, 15.365], [1.514, 5.232, 15.512], [-2.807, 12.715, 15.513], [-0.626, 8.987, 15.538], [-0.774, 6.401, 16.671], [-2.939, 10.15, 16.671], [1.368, 2.657, 16.715], [1.74, 7.858, 17.023], [-0.42, 11.6, 17.021], [3.88, 4.108, 16.967], [-0.276, 9.188, 18.251], [-2.442, 12.932, 18.233], [1.883, 5.44, 18.232], [-2.699, 7.788, 18.185], [-4.87, 11.519, 18.207], [-0.554, 4.042, 18.209], [-0.14, 6.768, 19.452], [-2.305, 10.516, 19.452], [2.014, 3.032, 19.465], [-2.488, 5.419, 19.814], [-4.645, 9.155, 19.814], [-0.333, 1.675, 19.804], [0.077, 9.389, 20.963], [-2.083, 13.132, 20.954], [2.235, 5.649, 20.954], [-2.353, 7.988, 21.041], [-4.514, 11.729, 21.047], [-0.195, 4.247, 21.052], [-0.061, 6.815, 22.202], [-2.219, 10.558, 22.2], [2.097, 3.078, 22.209], [-2.572, 5.363, 22.569], [-4.731, 9.108, 22.568], [-0.416, 1.63, 22.565], [-2.704, 7.781, 23.772], [-4.868, 11.525, 23.775], [-0.549, 4.042, 23.787], [-0.274, 9.184, 23.785], [-2.435, 12.927, 23.782], [1.88, 5.445, 23.784], [-0.687, 6.455, 25.005], [-2.847, 10.194, 24.992], [1.471, 2.717, 25.005], [1.66, 7.807, 25.373], [-0.502, 11.549, 25.367], [3.816, 4.073, 25.371], [-3.073, 7.568, 26.492], [-5.236, 11.314, 26.492], [-0.908, 3.836, 26.521], [-0.65, 8.966, 26.597], [-2.812, 12.71, 26.596], [1.515, 5.232, 26.604], [-0.762, 6.403, 27.776], [-2.925, 10.149, 27.756], [1.389, 2.675, 27.775], [1.759, 7.85, 28.135], [-0.405, 11.606, 28.127], [3.902, 4.134, 28.132]]}, "structure_relaxed_in_r2scan": {"lattice_angstrom": [[4.858, 2.805, 0.0], [-6.478, 11.219, 0.0], [3.67, -4.842, 44.779]], "species": ["Pd", "Pd", "In", "In", "In", "Pd", "Pd", "Pd", "Pd", "In", "In", "In", "Pd", "Pd", "Pd", "Pd", "Pd", "Pd", "Zn", "Zn", "Zn", "Zn", "Zn", "Zn", "Zn", "Zn", "O", "O", "O", "O", "O", "O", "O", "O", "Zn", "Zn", "Zn", "Zn", "Zn", "Zn", "Zn", "Zn", "O", "O", "O", "O", "O", "O", "O", "O", "Zn", "Zn", "Zn", "Zn", "Zn", "Zn", "Zn", "Zn", "O", "O", "O", "O", "O", "O", "O", "O", "Zn", "Zn", "Zn", "Zn", "Zn", "Zn", "Zn", "Zn", "O", "O", "O", "O", "O", "O", "O", "O", "Zn", "Zn", "Zn", "Zn", "Zn", "Zn", "Zn", "Zn", "O", "O", "O", "O", "O", "O", "O", "O", "Zn", "Zn", "Zn", "Zn", "Zn", "Zn", "Zn", "Zn", "O", "O", "O", "O", "O", "O", "O", "O", "Zn", "Zn", "Zn", "Zn", "Zn", "Zn", "Zn", "Zn", "O", "O", "O", "O", "O", "O", "O", "O", "Zn", "Zn", "Zn", "Zn", "Zn", "Zn", "Zn", "Zn", "O", "O", "O", "O", "O", "O", "O", "O", "Zn", "Zn", "Zn", "Zn", "Zn", "Zn", "Zn", "Zn", "O", "O", "O", "O", "O", "O", "O", "O", "In", "In", "In", "Pd", "Pd", "Pd", "Pd", "Pd", "Pd", "In", "In", "In", "Pd", "Pd", "Pd", "Pd", "Pd", "Pd", "In", "In", "In", "Pd", "Pd", "Pd", "In", "In", "In", "Pd", "Pd", "Pd", "Pd", "Pd", "Pd", "In", "In", "In", "Pd", "Pd", "Pd", "Pd", "Pd", "Pd", "In", "In", "In", "Pd", "Pd", "Pd", "In", "In", "In", "Pd", "Pd", "Pd", "Pd", "Pd", "Pd", "In", "In", "In", "Pd", "Pd", "Pd", "Pd", "Pd", "Pd", "In", "In", "In", "Pd", "Pd", "Pd"], "cartesian_positions_angstrom": [[0.15, 1.405, -15.501], [-2.05, 5.185, -15.496], [-1.83, 10.26, -15.406], [0.4, 6.593, -15.463], [2.595, 2.825, -15.47], [-4.259, 8.861, -15.465], [0.66, 4.216, -14.216], [-3.656, 11.774, -14.016], [-1.43, 7.94, -13.978], [3.153, 5.663, -13.801], [-1.135, 13.157, -13.644], [1.027, 9.424, -13.624], [-1.292, 10.579, -12.845], [0.903, 6.817, -12.854], [3.026, 3.132, -12.852], [-1.478, 5.39, -12.8], [0.588, 1.774, -12.786], [-3.635, 9.232, -12.836], [-1.587, 8.455, -11.024], [-3.202, 11.237, -10.974], [-0.015, 0.081, -10.782], [-1.571, 2.813, -10.83], [-3.185, 5.577, -10.766], [0.006, 5.634, -10.686], [1.634, 2.806, -10.659], [0.014, 11.238, -10.682], [-3.189, 9.374, -10.14], [-1.626, 6.637, -10.133], [-4.799, 12.112, -10.123], [0.032, 9.321, -10.162], [-1.637, 12.217, -10.156], [0.004, 3.757, -10.088], [1.67, 6.509, -10.074], [3.228, 3.791, -10.043], [-3.214, 9.364, -8.166], [-1.628, 6.587, -8.15], [-0.004, 9.342, -8.177], [-4.836, 12.131, -8.139], [-1.63, 12.165, -8.171], [1.632, 6.548, -8.094], [-0.008, 3.745, -8.098], [3.244, 3.752, -8.07], [-4.852, 8.422, -7.561], [1.615, 2.791, -7.512], [-0.014, 5.627, -7.517], [-3.234, 5.626, -7.522], [-6.465, 11.219, -7.507], [-3.22, 11.219, -7.504], [-1.611, 8.437, -7.502], [3.242, 5.619, -7.466], [0.004, 11.223, -5.57], [-3.228, 11.218, -5.528], [1.619, 8.43, -5.539], [-1.616, 8.427, -5.526], [3.241, 5.617, -5.492], [-0.004, 5.622, -5.532], [0.012, -0.006, -5.527], [1.622, 2.8, -5.527], [-1.608, 12.151, -4.91], [1.627, 0.934, -4.906], [0.003, 9.363, -4.911], [-3.244, 9.348, -4.91], [1.615, 6.558, -4.908], [-1.62, 6.553, -4.907], [3.245, 3.736, -4.908], [0.011, 3.751, -4.906], [-1.619, 12.154, -2.929], [1.619, 0.935, -2.929], [0.0, 9.35, -2.929], [-3.239, 9.35, -2.929], [1.619, 6.545, -2.929], [-1.619, 6.545, -2.929], [3.239, 3.74, -2.929], [0.0, 3.74, -2.929], [0.0, 11.219, -2.296], [-3.239, 11.219, -2.296], [1.619, 8.415, -2.296], [-1.619, 8.415, -2.296], [3.239, 5.61, -2.296], [0.0, 5.61, -2.296], [0.0, 0.0, -2.296], [1.619, 2.805, -2.296], [0.0, 11.219, -0.316], [-3.239, 11.219, -0.316], [1.619, 8.415, -0.316], [-1.619, 8.415, -0.316], [3.239, 5.61, -0.316], [0.0, 5.61, -0.316], [0.0, 0.0, -0.316], [1.619, 2.805, -0.316], [-1.619, 12.154, 0.316], [1.619, 0.935, 0.316], [0.0, 9.35, 0.316], [-3.239, 9.35, 0.316], [1.619, 6.545, 0.316], [-1.619, 6.545, 0.316], [3.239, 3.74, 0.316], [0.0, 3.74, 0.316], [-1.619, 12.154, 2.296], [1.619, 0.935, 2.296], [0.0, 9.35, 2.296], [-3.239, 9.35, 2.296], [1.619, 6.545, 2.296], [-1.619, 6.545, 2.296], [3.239, 3.74, 2.296], [0.0, 3.74, 2.296], [0.0, 11.219, 2.929], [-3.239, 11.219, 2.929], [1.619, 8.415, 2.929], [-1.619, 8.415, 2.929], [3.239, 5.61, 2.929], [0.0, 5.61, 2.929], [0.0, 0.0, 2.929], [1.619, 2.805, 2.929], [-0.011, 11.222, 4.892], [-3.246, 11.229, 4.9], [1.618, 8.401, 4.892], [-1.617, 8.414, 4.906], [3.242, 5.606, 4.913], [0.006, 5.596, 4.9], [-0.0, 0.002, 4.913], [1.613, 2.799, 4.909], [-1.624, 12.151, 5.539], [1.619, 0.934, 5.556], [0.01, 9.354, 5.516], [-3.247, 9.352, 5.506], [1.616, 6.54, 5.539], [-1.62, 6.534, 5.506], [3.232, 3.734, 5.536], [0.0, 3.737, 5.556], [-3.277, 9.348, 7.467], [-1.636, 6.508, 7.467], [0.044, 9.372, 7.482], [-1.628, 12.141, 7.514], [1.606, 6.538, 7.514], [-4.859, 12.148, 7.542], [-0.004, 3.737, 7.542], [3.213, 3.722, 7.515], [-1.614, 8.414, 7.991], [-1.632, 14.012, 8.117], [3.224, 5.6, 8.119], [1.6, 2.79, 8.185], [-0.024, 5.624, 8.162], [-3.236, 11.186, 8.163], [-4.864, 8.415, 8.165], [-3.238, 5.599, 8.165], [-1.534, 8.46, 9.895], [4.78, 2.802, 10.092], [3.201, 5.537, 10.094], [-0.046, 5.734, 10.132], [-3.151, 11.112, 10.132], [1.63, 2.807, 10.186], [-4.877, 8.445, 10.165], [-3.218, 5.572, 10.165], [3.221, 3.724, 10.745], [-4.838, 12.072, 10.678], [-0.057, 3.793, 10.678], [0.006, 9.349, 10.683], [1.625, 6.516, 10.756], [-1.638, 12.166, 10.755], [-3.165, 9.214, 10.786], [-1.696, 6.67, 10.785], [-2.518, 7.892, 12.496], [-4.67, 11.67, 12.744], [-0.324, 4.145, 12.744], [-2.192, 12.942, 12.822], [2.015, 5.656, 12.826], [-0.098, 9.291, 12.867], [-0.686, 6.501, 14.003], [-2.807, 10.179, 14.0], [1.508, 2.74, 14.066], [3.834, 4.082, 14.153], [-0.445, 11.565, 14.262], [1.695, 7.856, 14.266], [-3.058, 7.584, 15.278], [-0.936, 3.804, 15.357], [-5.268, 11.311, 15.358], [1.502, 5.233, 15.538], [-2.812, 12.708, 15.535], [-0.626, 8.988, 15.558], [-0.776, 6.411, 16.689], [-2.931, 10.147, 16.687], [1.37, 2.659, 16.737], [1.738, 7.86, 17.02], [-0.419, 11.599, 17.017], [3.873, 4.106, 16.97], [-0.266, 9.197, 18.257], [-2.432, 12.935, 18.233], [1.889, 5.447, 18.238], [-2.698, 7.792, 18.171], [-4.867, 11.517, 18.194], [-0.556, 4.048, 18.193], [-0.126, 6.779, 19.464], [-2.292, 10.524, 19.464], [2.03, 3.039, 19.478], [-2.476, 5.432, 19.825], [-4.631, 9.162, 19.826], [-0.318, 1.686, 19.819], [0.071, 9.39, 20.955], [-2.089, 13.129, 20.938], [2.23, 5.648, 20.943], [-2.356, 7.987, 21.046], [-4.519, 11.726, 21.055], [-0.203, 4.246, 21.054], [-0.048, 6.824, 22.214], [-2.207, 10.568, 22.215], [2.108, 3.088, 22.222], [-2.565, 5.37, 22.579], [-4.722, 9.116, 22.582], [-0.412, 1.633, 22.578], [-2.685, 7.794, 23.773], [-4.848, 11.54, 23.778], [-0.527, 4.056, 23.781], [-0.266, 9.193, 23.8], [-2.424, 12.932, 23.795], [1.894, 5.459, 23.81], [-0.677, 6.46, 25.035], [-2.846, 10.198, 25.03], [1.481, 2.728, 25.037], [1.658, 7.81, 25.391], [-0.507, 11.548, 25.388], [3.818, 4.074, 25.39], [-3.06, 7.575, 26.458], [-5.222, 11.325, 26.462], [-0.897, 3.844, 26.477], [-0.641, 8.969, 26.638], [-2.806, 12.724, 26.638], [1.519, 5.237, 26.66], [-0.765, 6.402, 27.823], [-2.913, 10.16, 27.804], [1.383, 2.676, 27.826], [1.763, 7.833, 28.125], [-0.39, 11.621, 28.117], [3.886, 4.146, 28.125]]}}], "notes_on_the_results": {"notes": ["at electron barriers under 0.37 eV the Fermi level is inside r²SCAN's own conduction band, whose electrons may hold the barrier up", "the search could add or remove atoms at the chemical potentials given, as if from a reservoir, and the interface energy includes what that gained; had the two crystals been their only source, with pure elements left over, the same cells would give 1.36 J/m², or less if those elements reacted in turn"]}, "run_times": ["structure search with the learned potential PET-MAD (234 atoms): 713 s on 16 vCPUs (Intel Xeon).", "r²SCAN relaxation in our DFT code (234 atoms): 444 s on 16 vCPUs (AMD EPYC).", "r²SCAN single point in our DFT code (234 atoms): 441 s on 60 vCPUs (AMD EPYC)."]}